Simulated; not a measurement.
{"formula": "La5In2", "space_group": "C2/c", "property": "Bader charges", "method": {"name": "r²SCAN, with Bader's analysis of the density", "program": "our DFT code", "known_error": "In our tests on over 100 crystals, our DFT code's and VASP's mean charges of an element differed by 0.01 e in the median, and by about 0.3 e at most, in perchlorates, where our DFT code's match a calculation with all the electrons."}, "notes": ["Sites are numbered by element in the order of the structure's list, and are given only where an element's atoms differ by 0.05 e or more.", "A Bader charge is not an oxidation state: in a salt it's usually smaller, and in an alloy it also counts how the atoms share the space.", "Our own script averages the atoms' charges, and gives any maximum of the density on a bond between two like atoms of a non-metal or metalloid to those atoms.", "Electrons between the atoms, as in an electride, count as an atom's unless the density has a maximum there."], "values": {"mean_charges_e": {"La": 0.64, "In": -1.6}, "charges_of_unlike_sites_e": {"La1": 0.96, "La2": 0.81, "La3": 0.31}, "mean_basin_volumes_Å3": {"La": 31.3, "In": 39.1}}, "structure": {"cell": {"a": 16.736, "b": 6.025, "c": 9.397, "beta": 97.66}, "sites": [["La", "4e", 0, 0.2211, 0.25], ["La", "8f", 0.1207, 0.2169, 0.9487], ["La", "8f", 0.2241, 0.3645, 0.3245], ["In", "8f", 0.0843, 0.2959, 0.5971]], "relaxed_in": "r²SCAN", "starting_structure": "a calculated one from the Alexandria database"}, "ground_state": {"method": "r²SCAN", "program": "our DFT code", "energy_above_hull_meV_per_atom": 43, "magnetic_order": "none"}, "notes_on_the_results": {"notes": ["The remaining notes are on the crystal's structure and ground state.", "Another structure of this formula, one from Alexandria in space group Ibam, lies 6 meV per atom below the crystal."]}, "run_times": {"this_property": ["Our DFT code, r²SCAN single point with Bader charges (14 atoms, 225 k-points): 37 s on 16 vCPUs (Intel Xeon)."]}}